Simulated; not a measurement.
{"formula": "Nd2Ni5B4", "space_group": "C2/m", "property": "orbital make-up of the electronic states", "method": {"name": "r²SCAN, with Löwdin's projections of the states", "program": "our DFT code", "known_error": "In our tests on 61 crystals, our DFT code and VASP agreed within 0.05 eV on a centre and 1 point on a share nine times in ten, but another choice of orbitals often changes a share by 10 to 60% of itself, and typically moves a centre by 0.1 eV, or by 0.3 for an early metal's d and 0.7 for a metal's p."}, "notes": ["Our DFT code projects the states on free atoms' orbitals, made orthogonal by Löwdin's method, and our own script averages over energy, so counts and shares are approximate.", "A shell's centre is the mean energy of the middle 80% of its filled states, over all its element's atoms, and its marks are the means around their 10% and 90% points. Its count includes its share of the bonds, so a formally empty shell has one too.", "Energies are from the Fermi level, and states are counted down to −12 eV, or −17 for Nd 5d and B 2p. A shell may have gaps between its marks, so its centre is a mean and needn't be a level. Weight in a distant band can pull a mark far out, and the centre too.", "Densities of states are of both spins, and are converged to about 5%, except beside narrow peaks and in dips. Those at the Fermi level are averaged over about 0.1 eV, so beside a steep edge they take in its tail.", "The rest of the states lies in shells that aren't named, such as most elements' outer s, or in no orbital, as between the atoms. Most metals' empty p shells aren't projected on, so their neighbours' counts and shares take in part of that weight.", "The d shell of Nd is wide enough to take in part of the neighbours' states, so its weight in the filled states and at the Fermi level can be too high.", "The remaining notes are on the crystal's structure and ground state.", "Nd is calculated as trivalent, with its 4f electrons held in the core, so their moment and levels are left out. Its PAW file is pslibrary's, regenerated with an added f projector that was set by agreement with VASP."], "structure": {"cell": {"a": 9.743, "b": 5.074, "c": 6.748, "beta": 125.68}, "sites": [["Nd", "4i", 0.2744, 0, 0.8508], ["Ni", "2a", 0, 0, 0], ["Ni", "8j", 0.0756, 0.2529, 0.3726], ["B", "4i", 0.221, 0, 0.3404], ["B", "4i", 0.4011, 0, 0.3598]], "relaxed_in": "r²SCAN", "starting_structure": "a measured one from the Crystallography Open Database"}, "values": {"filled_shells": {"Nd 5d": {"electrons_per_atom": 2.2, "centre_eV": -2.86, "lower_mark_eV": -6.8, "upper_mark_eV": -0.7}, "Ni 3d": {"electrons_per_atom": 8.8, "centre_eV": -2.26, "lower_mark_eV": -4.1, "upper_mark_eV": -1.0}, "B 2p": {"electrons_per_atom": 2.7, "centre_eV": -4.38, "lower_mark_eV": -8.4, "upper_mark_eV": -1.1}}, "states_at_the_fermi_level_per_eV_per_atom": 0.47, "mean_states_per_eV_per_atom_in_ranges_from_the_fermi_level": {"−1.5 to 0 eV": 0.83, "−0.3 to 0 eV": 0.42, "0 to 0.3 eV": 0.48, "0 to 1.5 eV": 0.45}, "shares_at_the_fermi_level_percent": {"Ni 3d": 51, "B 2p": 19, "Nd 5d": 19, "the rest": 11}, "states_at_the_fermi_level_per_eV_per_atom_of_its_element": {"Nd 5d": 0.48, "Ni 3d": 0.52, "B 2p": 0.25}}, "ground_state": {"method": "r²SCAN", "program": "our DFT code", "energy_above_hull_meV_per_atom": 3, "magnetic_order_without_4f_moments": "none"}, "notes_on_the_results": {"notes": ["Within 1.5 eV of the Fermi level the density of states, per eV and atom and averaged over about 0.1 eV, is highest (1.91) at the lower end of that range. Within 1.5 eV of the Fermi level it is lowest (0.25) at +0.50 eV."]}, "run_times": {"this_property": ["Our DFT code, r²SCAN single point with density of states (11 atoms, 8×8×8 k-mesh, 15×15×15 k-mesh for the density of states): 53 s on 16 vCPUs (AMD EPYC)."]}}